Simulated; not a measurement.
{"formula": "C14H16MnN2O6", "space_group": "P2_1/c", "property": "electric field gradients and quadrupole couplings", "method": {"name": "r²SCAN+rVV10", "program": "dft", "known_error": "In our tests on 74 crystals, none a known magnet or with a U, 83 quadrupole couplings lay typically 10% from the measured ones, but small ones can be far off, and in four salts with nearly degenerate d orbitals Fe's Mössbauer splittings were mostly 1.6 to 3 times too large."}, "notes": ["The gradients are for atoms at rest. Vzz is the tensor's principal value of largest size. A coupling is the size of eQVzz/h, for the isotope's tabulated quadrupole moment Q (Stone, IAEA, INDC(NDS)-0833, 2021). A site's number counts its element's sites in the structure's order.", "The gradients are those of the magnetic state, whose order, uneven filling of the orbitals or slight distortion can give a site a gradient or an asymmetry that the structure's symmetry forbids. Where it makes a site's atoms differ, the largest is given. An NQR line leaves out the hyperfine field of that order, which would split it.", "Our tests had no ²H, and no ¹⁴N in a molecule. Where water or a CH₃, NH₃ or NH₄ group turns, a measured coupling is an average, and can be far smaller.", "The remaining notes are on the crystal's structure and ground state.", "Without a U, the gap in r²SCAN+rVV10 of a compound with moments on an open d shell can be several times too narrow.", "r²SCAN+rVV10 can choose the wrong magnetic order, or give one to a crystal that really has none."], "caution": "Some of these results are doubtful; see the notes after them.", "values": {"sites": {"N": {"Vzz_1e21_V_per_m2": -7.86, "asymmetry": 0.25, "isotope": "14N", "quadrupole_coupling_size_MHz": 3.88, "highest_NQR_line_MHz": 3.15}, "H1": {"Vzz_1e21_V_per_m2": 3.45, "asymmetry": 0.09, "isotope": "2H", "quadrupole_coupling_size_MHz": 0.238, "highest_NQR_line_MHz": 0.184}, "H2": {"Vzz_1e21_V_per_m2": 3.12, "asymmetry": 0.11, "isotope": "2H", "quadrupole_coupling_size_MHz": 0.216, "highest_NQR_line_MHz": 0.167}, "H3": {"Vzz_1e21_V_per_m2": 2.66, "asymmetry": 0.03, "isotope": "2H", "quadrupole_coupling_size_MHz": 0.184, "highest_NQR_line_MHz": 0.139}, "H4": {"Vzz_1e21_V_per_m2": 2.83, "asymmetry": 0.07, "isotope": "2H", "quadrupole_coupling_size_MHz": 0.195, "highest_NQR_line_MHz": 0.15}, "H5": {"Vzz_1e21_V_per_m2": 2.79, "asymmetry": 0.04, "isotope": "2H", "quadrupole_coupling_size_MHz": 0.193, "highest_NQR_line_MHz": 0.147}, "H6": {"Vzz_1e21_V_per_m2": 2.74, "asymmetry": 0.05, "isotope": "2H", "quadrupole_coupling_size_MHz": 0.189, "highest_NQR_line_MHz": 0.144}, "H7": {"Vzz_1e21_V_per_m2": 2.78, "asymmetry": 0.09, "isotope": "2H", "quadrupole_coupling_size_MHz": 0.192, "highest_NQR_line_MHz": 0.148}, "H8": {"Vzz_1e21_V_per_m2": 2.88, "asymmetry": 0.05, "isotope": "2H", "quadrupole_coupling_size_MHz": 0.199, "highest_NQR_line_MHz": 0.152}, "Mn": {"Vzz_1e21_V_per_m2": -1.0, "asymmetry": 0.84, "Vzz_axis": "at 69° to its shortest bond (to O)", "isotope": "55Mn", "quadrupole_coupling_size_MHz": 8.01, "highest_NQR_line_MHz": 2.18}, "C1": {"Vzz_1e21_V_per_m2": 3.85, "asymmetry": 0.29}, "C2": {"Vzz_1e21_V_per_m2": -0.83, "asymmetry": 0.69}, "C3": {"Vzz_1e21_V_per_m2": 3.02, "asymmetry": 0.74}, "C4": {"Vzz_1e21_V_per_m2": 3.91, "asymmetry": 0.12}, "C5": {"Vzz_1e21_V_per_m2": 2.81, "asymmetry": 0.4}, "C6": {"Vzz_1e21_V_per_m2": 2.75, "asymmetry": 0.73}, "C7": {"Vzz_1e21_V_per_m2": 2.95, "asymmetry": 0.14}, "O1": {"Vzz_1e21_V_per_m2": -12.4, "asymmetry": 0.86, "isotope": "17O", "quadrupole_coupling_size_MHz": 7.7, "highest_NQR_line_MHz": 2.08}, "O2": {"Vzz_1e21_V_per_m2": -12.4, "asymmetry": 0.61, "isotope": "17O", "quadrupole_coupling_size_MHz": 7.65, "highest_NQR_line_MHz": 2.16}, "O3": {"Vzz_1e21_V_per_m2": -12.5, "asymmetry": 0.62, "isotope": "17O", "quadrupole_coupling_size_MHz": 7.72, "highest_NQR_line_MHz": 2.17}}}, "structure": {"cell": {"a": 9.193, "b": 8.49, "c": 11.114, "beta": 124.5}, "sites": [["N", "4e", 0.2694, 0.0688, 0.0575], ["H", "4e", 0.0209, 0.1588, 0.2055], ["H", "4e", 0.0903, -0.0085, 0.2908], ["H", "4e", 0.1751, 0.0469, 0.6357], ["H", "4e", 0.1668, 0.1742, 0.8582], ["H", "4e", 0.2714, 0.7039, 0.3365], ["H", "4e", 0.3025, 0.0409, 0.563], ["H", "4e", 0.394, 0.5319, 0.7613], ["H", "4e", 0.4567, 0.2295, 0.4194], ["Mn", "2a", 0, 0, 0], ["C", "4e", 0.1428, 0.664, 0.0215], ["C", "4e", 0.2599, 0.5289, 0.1201], ["C", "4e", 0.287, 0.151, 0.964], ["C", "4e", 0.4, 0.666, 0.3657], ["C", "4e", 0.4161, 0.5791, 0.267], ["C", "4e", 0.4149, 0.0349, 0.1891], ["C", "4e", 0.4496, 0.2034, -0.0011], ["O", "4e", 0.0909, 0.0642, 0.2217], ["O", "4e", 0.093, 0.6622, 0.8897], ["O", "4e", 0.0995, 0.733, 0.5769]], "relaxed_in": "r²SCAN+rVV10", "starting_structure": "a measured one from the Crystallography Open Database"}, "ground_state": {"method": "r²SCAN+rVV10", "program": "dft", "energy_above_hull_meV_per_atom": 150, "magnetic_order": "ferromagnetic", "kind_of_order_is_decided_in_this_method": false}, "notes_on_the_results": {"notes": ["By Löwdin's projections, Mn's d orbitals hold 5.22 electrons, and dxy + dx²−y² − (dxz + dyz)/2 − dz² is −0.01, with z along the axis of Vzz. These counts move charge from anions to cations, so they compare only between sites with like neighbours, and to about 0.03 electron. A positive imbalance makes Vzz more positive, but uneven p orbitals, which aren't counted, often outweigh it.", "Where the asymmetry is near 1, Vzz's sign and axis say little.", "The remaining notes are on the crystal's structure and ground state.", "The magnetic order is undecided, since the lowest states are too close to rank with confidence."]}, "run_times": {"this_property": ["r²SCAN+rVV10 single point with electric field gradients (78 atoms, 60 k-points, spin-polarised): 77 s on 16 vCPUs (AMD EPYC).", "r²SCAN+rVV10 single point (78 atoms, 60 k-points, spin-polarised): 1.9 min on 16 vCPUs (AMD EPYC).", "Together these used 51 vCPU-minutes."]}}